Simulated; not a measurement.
{"formula": "C5H9N9O2S", "space_group": "P-1", "property": "effective masses", "method": {"name": "r²SCAN+rVV10 without spin–orbit coupling or phonons, as the bare bands' conductivity masses, averaged over each edge's carriers at 300 K", "program": "The DFT code and BoltzTraP2 26.3.1"}, "notes": ["A carrier's mass is the harmonic mean over directions.", "The distance to the next band is the least at one k-point, among the states within 0.1 eV of the edge.", "Values are capped at 50 mₑ. A heavier mass is only rough, and the interpolation's noise can make it far too light.", "Coordinates of k are in the reciprocal axes of the conventional cell.", "The remaining notes are on the crystal's structure and ground state.", "In a crystal of molecules, the gap in r²SCAN+rVV10 was typically 35 to 45% narrower than by G₀W₀ in our tests."], "values": {"electron_mass_mₑ": 4.5, "electron_masses_by_direction_mₑ": {"at 17° from a": 2.2, "at 18° from b": 4.8, "normal to the ab plane": "over 50"}, "electron_density_of_states_mass_mₑ": 4.9, "effective_density_of_conduction_states_at_300_K_per_cm3": 2.8e+20, "conduction_bottom_at": "zone-boundary point k = (0, 0, 0.5)", "distance_to_the_next_conduction_band_eV": 0.04, "hole_mass_mₑ": 5.3, "hole_masses_by_direction_mₑ": {"along a": 2.0, "at 7° from c": 15, "at 4° from the normal to the ac plane": "over 50"}, "hole_density_of_states_mass_mₑ": 6.0, "effective_density_of_valence_states_at_300_K_per_cm3": 3.7e+20, "valence_top_at": "zone-boundary point k = (0.5, −0.5, 0)", "distance_to_the_next_valence_band_eV": 0.04}, "structure": {"cell": {"a": 4.359, "b": 10.285, "c": 12.067, "alpha": 67.63, "beta": 84.34, "gamma": 90.44}, "sites": [["C", "2i", 0.0239, 0.2321, 0.2715], ["C", "2i", 0.0645, 0.7235, 0.629], ["C", "2i", 0.0686, 0.2111, 0.4837], ["C", "2i", 0.3439, 0.8306, 0.1143], ["C", "2i", 0.3517, 0.5676, 0.1109], ["H", "2i", 0.1199, 0.6959, 0.3899], ["H", "2i", 0.0936, 0.8166, 0.1232], ["H", "2i", 0.1012, 0.5581, 0.13], ["H", "2i", 0.3638, 0.0746, 0.3323], ["H", "2i", 0.415, 0.9014, 0.1559], ["H", "2i", 0.419, 0.6239, 0.0148], ["H", "2i", 0.4379, 0.8685, 0.0197], ["H", "2i", 0.4547, 0.4655, 0.1434], ["H", "2i", 0.4858, 0.5058, 0.5993], ["O", "2i", 0.3441, 0.5854, 0.56], ["O", "2i", 0.3251, 0.6057, 0.316], ["N", "2i", 0.0243, 0.2374, 0.5851], ["N", "2i", 0.0571, 0.2158, 0.0997], ["N", "2i", 0.0877, 0.7181, 0.8347], ["N", "2i", 0.2017, 0.155, 0.6645], ["N", "2i", 0.2315, 0.1374, 0.2685], ["N", "2i", 0.2589, 0.6246, 0.6524], ["N", "2i", 0.2492, 0.1286, 0.1607], ["N", "2i", 0.273, 0.112, 0.5011], ["N", "2i", 0.3497, 0.0804, 0.6127], ["S", "2i", 0.4959, 0.3344, 0.8111]], "relaxed_in": "r²SCAN+rVV10", "starting_structure": "a measured one from the Crystallography Open Database"}, "ground_state": {"method": "r²SCAN+rVV10", "program": "dft", "energy_above_hull_meV_per_atom": 359, "magnetic_order": "none"}, "notes_on_the_results": {"notes": ["Electrons, whose edge lies at the zone-boundary point k = (0, 0, 0.5): 2.18 mₑ at 17° from a, 4.79 at 18° from b and 3200 normal to the ab plane, with a harmonic mean of 4.49. Their density-of-states mass, with all bands and valleys, is 4.93 mₑ. At the edge's own wavevector, the next band lies 0.19 eV higher. Among the states within 0.1 eV of the edge, that vertical distance falls to about 0.04 eV.", "Holes, whose edge lies at the zone-boundary point k = (0.5, −0.5, 0): 2.05 mₑ along a, 14.7 at 7° from c and 150 at 4° from the normal to the ac plane, with a harmonic mean of 5.34. Their density-of-states mass, with all bands and valleys, is 5.98 mₑ. At the edge's own wavevector, the next band lies 0.11 eV lower. Among the states within 0.1 eV of the edge, that vertical distance falls to about 0.04 eV."], "on_the_method": {"known_error": "We have no test on crystals of molecules or on bands as narrow as its electrons' and holes', whose masses depend strongly on the functional, and whose real carriers often hop as small polarons."}}, "run_times": {"this_property": ["r²SCAN+rVV10 single point with band energies, 4 runs (52 atoms, 20 k-points): from 20 s (bands at 61 k-points) to 2.3 min (bands at 302 k-points) on 16 vCPUs (Intel Xeon), summing to 4.8 min.", "BoltzTraP2, band interpolation and Boltzmann transport (52 atoms, 5 bands, 323 irreducible k-points): 2 s on 4 vCPUs (AMD EPYC).", "Together these used 76 vCPU-minutes."]}}